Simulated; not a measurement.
{"formula": "GeOCl2", "space_group": "Pnna", "property": "effective masses", "method": {"name": "r²SCAN+rVV10 without spin–orbit coupling or phonons, as the bare bands' conductivity masses, averaged over each edge's carriers at 300 K", "program": "The DFT code and BoltzTraP2 26.3.1", "known_error": "We have no test on bands as narrow as its holes', whose masses depend strongly on the functional, and whose real carriers often hop as small polarons, while in our tests the electrons' masses of 12 semiconductors were 8% off HSE06's."}, "notes": ["A carrier's mass is the harmonic mean over directions.", "The distance to the next band is the least at one k-point, among the states within 0.1 eV of the edge.", "Coordinates of k are in the reciprocal axes of the conventional cell.", "The remaining notes are on the crystal's structure and ground state.", "The gap of a halide in r²SCAN+rVV10 is typically 25 to 35% too narrow, by our tests."], "structure": {"cell": {"a": 5.821, "b": 4.68, "c": 14.776}, "sites": [["Ge", "4c", 0.25, 0, 0.1816], ["O", "4d", 0.1079, 0.25, 0.25], ["Cl", "8e", 0.0009, 0.7096, 0.3981]], "relaxed_in": "r²SCAN+rVV10", "starting_structure": "a calculated one from the Alexandria database"}, "values": {"electron_mass_mₑ": 0.72, "electron_masses_by_direction_mₑ": {"along b": 0.61, "along a": 0.77, "along c": 0.84}, "electron_density_of_states_mass_mₑ": 0.7, "effective_density_of_conduction_states_at_300_K_per_cm3": 1.5e+19, "conduction_bottom_at": "Γ", "distance_to_the_next_conduction_band_eV": 0.19, "hole_mass_mₑ": 11, "hole_masses_by_direction_mₑ": {"along a": 7.7, "along b": 9.2, "along c": 25}, "hole_density_of_states_mass_mₑ": 18, "effective_density_of_valence_states_at_300_K_per_cm3": 1.9e+21, "valence_top_at": "zone-boundary point k = (0.5, 0.5, 0.5)", "distance_to_the_next_valence_band_eV": 0.0}, "ground_state": {"method": "r²SCAN+rVV10", "program": "dft", "energy_above_hull_meV_per_atom": 79, "magnetic_order": "none"}, "notes_on_the_results": {"notes": ["The valence band comes within 0.02 eV of its top at Γ too.", "Two bands meet at the valence top, to within 5 meV.", "The remaining notes are on the crystal's structure and ground state.", "Another structure of this formula, one built by analogy in space group P-1, made of separate Ge₄O₄Cl₈ molecules, lies 17 meV per atom below the crystal."]}, "run_times": {"this_property": ["r²SCAN+rVV10 single point with band energies, 6 runs (16 atoms, 24 k-points): from 6 s (bands at 31 k-points) to 64 s (bands at 320 k-points) on 16 vCPUs, summing to 1.8 min.", "BoltzTraP2, band interpolation and Boltzmann transport (16 atoms, 12 bands, 451 irreducible k-points): 10 s on 4 vCPUs (AMD EPYC).", "Together these used 30 vCPU-minutes."]}}